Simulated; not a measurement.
{"conductor": "Cu2Al3 (D513)", "space_group": "P-3m1 (164)", "shape": "a free-standing wire along [2-1-10]", "atoms_in_the_bare_cut's_repeat": "Al4Cu3", "nominal_diameter_nm_at_r²SCAN's_lattice": 0.56, "series": ["The wires of Cu2Al3 (D513) along [2-1-10]"], "about": "The ballistic conductance counts the channels that are open along the current, with the atoms at rest. It's the most that this perfect periodic structure could pass, with ideal contacts, and isn't a resistivity: a real line conducts far less once it's longer than a mean free path, and roughness can scatter its surface's states most.", "method": "Plane-wave PAW DFT in VASP, in r²SCAN, PBEsol and RPBE, at 450 eV, with the datasets Al and Cu, about 11 Å of vacuum and no dipole correction. The structure is r²SCAN's, and in PBEsol and RPBE it's scaled evenly to that method's own bulk volume, without being relaxed again. The self-consistent run, which gives the work function, has a Gaussian smearing of 0.06 eV, and k-points that span 60 Å or more. In its fixed potential we took the bands and their slopes at 61 k-points in r²SCAN, on a mesh that is 10 times as fine near the Fermi level. Our own script then continued each level linearly across its cell of that mesh, found the chemical potential at 300 K, and averaged the number of open channels over the electrons' energies. The bulk's values are calculated likewise, along the same direction. The nominal diameter and cross-section are those of a cylinder that holds the conductor's atoms at the bulk's mean volume for an atom. The excess energy is at 0 K, over as much of the bulk crystal as its atoms make, with the rest as Cu metal. That is a lower bound, as the conductor may form a richer compound before it can stand beside that element. 1 fΩ m² is 10⁻¹⁵ Ω m², and one quantum is 77.5 µS.", "structure_found_by": "Of the round cuts of about this diameter through the crystal, we took the one that breaks the fewest bonds for its girth and keeps near the formula, by a count of bonds and not by DFT. It keeps r²SCAN's bulk lattice along its axis, in the shortest repeat. PBEsol relaxed all its atoms, both as cut and from a shaken start with no symmetry. The shaken one ended no lower, to within 4 meV, so r²SCAN then relaxed the other. Longer repeats and other packings weren't searched, so it needn't be the lowest form, and a real wire might reconstruct or break up. r²SCAN's relaxation has 0.1 eV of smearing, and k-points that span 80 Å or more. With those it also tried a start with parallel moments and one with mixed signs. No moment of 0.1 μB stayed that lowers the cell by 3 meV, so the final runs start with no spin. r²SCAN was also searched again with its final run's settings, from parallel and mixed moments, and the lowest settled state is taken if it's over 3 meV lower, in that method alone and with no further relaxation.", "tests": "Our sums gave free electrons' exact conductance within 1% in one, two and three dimensions, but they can miscount at a node or a small gap, usually upwards, unless the mesh there is very fine. Several metals' bulk conductances are within about 1% of those that a second code, our DFT code, gave by another method, and CoSi's and CuAl2's within 3%. A finer mesh moved most tested bulks' by at most about 1%. In six wires, of Cu, Ru, Mo, NiAl, CoSi and NbAs, a cutoff of 600 eV, 5 Å more vacuum or denser k-points in the self-consistent run moved r²SCAN's conductance by at most 1.3%, its excess energy by 0.2% and its work function by 0.09 eV (2%). Two other settings matter more. ", "lab_check": "The conductance hasn't been checked against measurements. The work functions missed our check, on 24 clean faces of ten elements, in films of 1.5 nm or more, against Derry, Kern and Worth's recommended values (as arXiv:1902.07811 quotes them). On average r²SCAN's were 0.28 eV (5.9%) off, PBEsol's 0.20 eV (4.2%) and RPBE's 0.41 eV (8.7%), mostly too low, where our mark was 5%. Their changes between faces were 38 to 43% off, against a mark of 35%, though about 89% had the right sign.", "doubts": ["Some of these results are doubtful; see the notes after them."], "results": {"r²SCAN": {"ballistic_conductance_along": {"[2-1-10]": {"in_quanta_of_2e2_over_h": 2.4, "per_area_of_the_cross_section_per_fOhm_m2": 0.751, "the_bulk's_per_fOhm_m2": 0.547, "over_the_bulk's": 1.37, "quanta_with_the_chemical_potential_shifted_by_eV": {"-0.2": 2.0, "-0.1": 2.14, "+0.1": 1.15, "+0.2": 1.86}, "conductivity_over_the_bulk's_if_all_states_had_one_lifetime": 1.21}}, "density_of_states_at_the_chemical_potential_per_eV_and_atom_of_the_conductor": 0.314, "the_bulk's_density_of_states": 0.19, "work_function_eV": 4.28, "excess_energy_eV_per_atom": 0.942, "excess_energy_per_nominal_surface_J_m2": 1.46}, "PBEsol": {"lengths_scaled_by": 1.0001, "ballistic_conductance_along": {"[2-1-10]": {"in_quanta_of_2e2_over_h": 2.65, "per_area_of_the_cross_section_per_fOhm_m2": 0.828, "the_bulk's_per_fOhm_m2": 0.58, "over_the_bulk's": 1.43, "quanta_with_the_chemical_potential_shifted_by_eV": {"-0.2": 2.07, "-0.1": 2.29, "+0.1": 1.46, "+0.2": 2.41}, "conductivity_over_the_bulk's_if_all_states_had_one_lifetime": 1.35}}, "density_of_states_at_the_chemical_potential_per_eV_and_atom_of_the_conductor": 0.287, "the_bulk's_density_of_states": 0.234, "work_function_eV": 4.27, "excess_energy_eV_per_atom": 0.955, "excess_energy_per_nominal_surface_J_m2": 1.48}, "RPBE": {"lengths_scaled_by": 1.0197, "ballistic_conductance_along": {"[2-1-10]": {"in_quanta_of_2e2_over_h": 2.79, "per_area_of_the_cross_section_per_fOhm_m2": 0.84, "the_bulk's_per_fOhm_m2": 0.608, "over_the_bulk's": 1.38, "quanta_with_the_chemical_potential_shifted_by_eV": {"-0.2": 2.38, "-0.1": 2.28, "+0.1": 2.12, "+0.2": 2.23}, "conductivity_over_the_bulk's_if_all_states_had_one_lifetime": 1.38}}, "density_of_states_at_the_chemical_potential_per_eV_and_atom_of_the_conductor": 0.277, "the_bulk's_density_of_states": 0.274, "work_function_eV": 4.16, "excess_energy_eV_per_atom": 0.724, "excess_energy_per_nominal_surface_J_m2": 1.08}}, "agreement_on_the_conductance_per_area": {"[2-1-10]": {"range_across_methods_as_percent_of_their_mean": 11, "it_is": "above the bulk's in every method"}}, "inside_the_wire": {"about": "In r²SCAN. The shares of the conductance along [2-1-10] weigh each state by its projections on the atoms' spheres, which favour d orbitals.", "a_bond_joins_atoms_of_the_ideal_cut_within_A": 3.0, "percent_of_the_bulk's_bonds_lost": 39, "mean_change_in_a_bond's_length_percent": -1.1, "widest_distance_across_between_nuclei_A": 4.2, "percent_of_atoms_that_lost_a_bond": 100, "percent_of_the_conductance_on_those": 100}, "structure_in_r²SCAN": {"repeat_A": [[4.0963, 0.0, 0.0]], "currents'_directions": {"[2-1-10]": [1.0, 0.0, 0.0]}, "atoms_A": [["Cu", 2.048, 3.666, 8.265], ["Al", 0.0, 2.834, 7.028], ["Cu", 0.0, 5.191, 6.075], ["Al", 2.048, 3.931, 5.395], ["Cu", 2.048, 1.797, 6.504], ["Al", 0.0, 4.991, 8.643], ["Al", 2.048, 5.94, 7.195]]}, "notes_on_the_results": {"doubts": ["In r²SCAN the conductance changes by over half within 0.1 eV of the chemical potential, so a small error in the levels would move it much."]}, "run_times": ["r²SCAN relaxation of a bulk crystal, in VASP, 3 runs (1 to 5 atoms): 18 to 263 s each on 16 vCPUs (AMD EPYC).", "r²SCAN bands of a bulk crystal, in VASP (5 atoms): 396 s on 32 vCPUs (AMD EPYC).", "PBEsol relaxation of a bulk crystal, in VASP, 4 runs (1 to 5 atoms): 5 to 96 s each on 16 vCPUs (AMD EPYC).", "PBEsol bands of a bulk crystal, in VASP (5 atoms): 164 s on 32 vCPUs (AMD EPYC).", "RPBE relaxation of a bulk crystal, in VASP, 4 runs (1 to 5 atoms): 6 to 106 s each on 16 vCPUs (AMD EPYC, Intel Xeon).", "RPBE bands of a bulk crystal, in VASP (5 atoms): 156 s on 32 vCPUs (AMD EPYC).", "PBEsol relaxation of a wire, in VASP, 2 runs (7 atoms): 107 to 140 s each on 16 vCPUs (AMD EPYC).", "r²SCAN relaxation of a wire, in VASP (7 atoms): 177 s on 16 vCPUs (AMD EPYC).", "r²SCAN single point of a wire, in VASP, 4 runs (7 atoms): 193 to 357 s each on 16 vCPUs (AMD EPYC, Intel Xeon).", "r²SCAN bands of a wire, in VASP (7 atoms): 727 s on 16 vCPUs (Intel Xeon).", "r²SCAN single point of a bulk crystal, in VASP, 2 runs (1 to 5 atoms): 20 to 474 s each on 16 vCPUs (AMD EPYC).", "PBEsol bands of a wire, in VASP (7 atoms): 148 s on 16 vCPUs (Intel Xeon).", "PBEsol single point of a bulk crystal, in VASP, 2 runs (1 to 5 atoms): 9 to 160 s each on 16 vCPUs (AMD EPYC, Intel Xeon).", "RPBE bands of a wire, in VASP (7 atoms): 225 s on 16 vCPUs (Intel Xeon).", "RPBE single point of a bulk crystal, in VASP, 2 runs (1 to 5 atoms): 11 to 178 s each on 16 vCPUs (Intel Xeon)."]}